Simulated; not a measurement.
{"formula": "KNiInCl6", "space_group": "P312", "property": "band gap", "method": {"name": "HSE06, without phonons or spin–orbit coupling", "program": "dft", "known_error": "In our tests on 44 magnetic insulators of 3d metals, HSE06 missed the measured gap, mostly an edge of absorption, by 0.7 eV on average, and was usually too wide."}, "notes": ["The least direct gap is taken within one spin.", "HSE06's band edges were sought on its k-mesh, at points where the ground state's bands lie at or near their edges, and where its own levels pointed to a narrower gap. So a place that symmetry doesn't fix is usually taken from those bands, and is only rough.", "Excitations within a partly filled d shell can absorb light far below this gap.", "HSE06 with spin–orbit coupling isn't set up here for magnets.", "Spin–orbit coupling, which is left out, may change this gap.", "Coordinates of k are in the reciprocal axes of the conventional cell.", "The remaining notes are on the crystal's structure and ground state.", "r²SCAN+U+rVV10 can choose the wrong magnetic order, or give one to a crystal that really has none."], "caution": "The crystal's structure or ground state is in some doubt; see the notes after the results.", "structure": {"cell": {"a": 6.38, "c": 6.803}, "sites": [["K", "1a", 0, 0, 0], ["Ni", "1d", "1/3", "2/3", 0.5], ["In", "1f", "2/3", "1/3", 0.5], ["Cl", "6l", 0.0128, 0.3729, 0.7069]], "relaxed_in": "r²SCAN+U+rVV10 (U = 2.4 eV on Ni)", "starting_structure": "a calculated one from the Alexandria database"}, "values": {"band_gap_eV": 4.63, "gap_type": "between opposite spins", "valence_top_at": "near k = (0, 0, 0.28)", "conduction_bottom_at": "near k = (0.67, −0.33, 0.33)", "least_direct_gap_eV": 4.99, "least_direct_gap_at": "Γ", "band_gap_with_spin_orbit_eV": null, "sizes_of_the_largest_moments_within_atomic_spheres_μB": {"Ni": 1.7}}, "ground_state": {"method": "r²SCAN+U+rVV10", "program": "dft", "energy_above_hull_meV_per_atom": 12, "band_gap_eV": 3.57, "magnetic_order": "ferromagnetic", "kind_of_order_is_decided_in_this_method": false}, "notes_on_the_results": {"notes": ["The valence top is in the majority spin, and the conduction bottom in the other.", "The remaining notes are on the crystal's structure and ground state.", "The magnetic order is undecided, since the lowest states are too close to rank with confidence."]}, "run_times": {"this_property": ["HSE06 single point with band energies (9 atoms, 3×3×3 k-mesh, bands at 7 k-points, spin-polarised): 69 s on 16 vCPUs (Intel Xeon)."]}}